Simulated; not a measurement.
{"formula": "FeCo2Ir", "space_group": "Fm-3m", "property": "plasma frequency and Fermi velocity", "method": {"name": "r²SCAN", "program": "The DFT code and BoltzTraP2 26.3.1", "known_error": "In our tests on 28 metals, its plasma frequencies missed the measured ones by 13% in the median and were mostly too high, most of all in the magnets Fe and FeSn, at 1.7 and 2.6 times the measured."}, "notes": ["BoltzTraP2 interpolated the bands from 621 irreducible k-points. The sums over the Fermi surface are at 300 K, without spin–orbit coupling. The plasma frequency is Drude's, unscreened. All electrons are taken to have one mean free path λ, which isn't calculated. Correlations that make electrons heavier are left out.", "These are the figures of the magnetic order that is given, and can change much with that order.", "The remaining notes are on the crystal's structure and ground state.", "r²SCAN puts the magnetic metals Cr, Fe and Co too low in energy beside many of their compounds, so one that has been made can seem unstable, most of all where that element is among its competing phases.", "The magnetic orders were compared without spin–orbit coupling, which is strong on Ir, and can change which is lowest.", "r²SCAN can give a metal moments that are too large, or that the real one lacks, and can choose the wrong order."], "structure": {"cell": {"a": 5.829}, "sites": [["Fe", "4a", 0, 0, 0], ["Co", "8c", 0.25, 0.25, 0.25], ["Ir", "4b", 0.5, 0.5, 0.5]], "relaxed_in": "r²SCAN", "starting_structure": "a calculated one from the Alexandria database"}, "values": {"plasma_frequency_eV": 6.63, "rms_fermi_velocity_1e5_m_per_s": 5.01, "resistivity_times_mean_free_path_1e-16_ohm_m2": 6.69, "spin_polarisation_of_current_percent": 21}, "ground_state": {"method": "r²SCAN", "program": "dft", "energy_above_hull_meV_per_atom": 54, "magnetic_order": "ferromagnetic"}, "notes_on_the_results": {"notes": ["The mean plasma frequency is 5.16 eV for the majority spin and 4.16 eV for the minority spin, which add in squares. In these sums the two spins have 0.14 and 0.69 states per eV and atom, with root-mean-square velocities of 9.53 and 3.45 × 10⁵ m/s. With one relaxation time, the current's spin polarisation is 21%, in favour of the majority spin.", "The remaining notes are on the crystal's structure and ground state.", "The crystal's relaxation began in space group Pmmn with 8 atoms in the primitive cell, and ended within 0.03 Å of the higher symmetry of space group Fm-3m."]}, "run_times": {"this_property": ["r²SCAN single point with band energies, 3 runs (4 atoms, 16×16×16 k-mesh, spin-polarised): from 21 s (bands at 216 k-points) to 26 s (bands at 621 k-points) on 16 vCPUs (Intel Xeon), summing to 68 s.", "BoltzTraP2, band interpolation and Boltzmann transport, 2 runs (4 atoms, 7 bands): 16 s (216 irreducible k-points) and 25 s (621 irreducible k-points) on 4 vCPUs (AMD EPYC).", "Together these used 21 vCPU-minutes."]}}